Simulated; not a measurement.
{"material": "amorphous Sb₃₉Ge₅Se₅₆", "family": "selector and phase-change alloys", "design": {"base": "Se", "second": "Ge", "second_percent": 5, "third": "Sb", "third_percent": 39, "fourth": null, "fourth_percent": 0}, "nominal_atomic_percent": {"Ge": 5.0, "Sb": 39.0, "Se": 56.0}, "method": "A learned potential (a NEP) cooled 6 melts of about 100 atoms (starting temperature 1200 K) at 0.7 K/ps, under 0.3 GPa, and another, PET-MAD, annealed them. r²SCAN+rVV10 then relaxed each glass's atoms and volume at 0 K. The melts were cooled under a load, which was chosen to bring six trial glasses near their measured densities. So fast a quench leaves more disorder than a real glass has, and the composition may really crystallise or unmix. VASP then calculated the cells in r²SCAN+rVV10 at one k-point, without spin. A cell counts as relaxed if no force is over 0.15 eV/Å. A learned potential proposes how the ions follow a strain or a field, and directions in which it slides are pinned. That can leave one cell's modulus a fifth too high. The moduli are Voigt's averages, an upper bound. Neighbours are counted within 0.4 Å of the sum of their covalent radii but not across four-membered rings, and their means are over the atoms. The mean bond length averages each kind of bond's median. The formation energy is from the elements' crystals and molecules, whose runs had their own cutoff and k-meshes, with no correction. The electrons' responses are plain r²SCAN's. The spectrum is of independent electrons on a finer mesh, with the empty bands raised by HSE06's shift. Tauc's line is fitted where α is 100,000 to 400,000 per cm. The index is at 1550 nm, from that spectrum alone. The index leaves out the defects' absorption, below the Tauc gap or under 0.25 eV in r²SCAN. A nearly gapless cell's index can be a fifth from the others'.", "check_against_measurements": {"summary": "Against measurements on chalcogenide films and glasses, this method's mean error, and its root-mean-square error in a change, were: density 3% low and 4% (32 cases, and 1 with no value); Young's modulus 14% low and 20% (32 cases); index 7% high and 11% (18 cases); dielectric constant κ 4% high and 24% (8 cases, and 2 with no value); Tauc gap 22% low and 29% (27 cases). Over amorphous materials of all sorts, they were 1% high and 2% for 50 bond lengths, and 1% high and 13% for 53 coordination numbers. Between like materials the Tauc gap did no better than predicting no change. There were too few cases to judge dielectric constant κ. No formation energy or thermal conductivity was compared.", "properties": {"density": {"bar": "met", "least_change_taken_as_resolved": "10%"}, "Young's modulus": {"bar": "missed, with an error in a change of 20%, against a bar of 13% and 44% for predicting no change", "least_change_taken_as_resolved": "22%"}, "refractive index": {"bar": "missed, with an error in a change of 11%, against a bar of 3.5% and 22% for predicting no change", "least_change_taken_as_resolved": "13%"}, "mean bond length": {"bar": "missed, with an error in a change of 2.7% among films, against a bar of 2% and 22% for predicting no change", "least_change_taken_as_resolved": "4%"}, "mean coordination number": {"bar": "missed, with an error in a change of 13% (15% among films), against a bar of 10% and 69% for predicting no change", "least_change_taken_as_resolved": "17%"}}, "failed": {"Tauc gap, between like materials": "an error in a change of 29%, against a bar of 9% and 24% for predicting no change"}}, "remarks": ["Tauc's line is fitted to the cells' mean r²SCAN spectrum of independent electrons, raised by that much, where α is 100,000 to 400,000 cm⁻¹."], "caution": "Some of these results are doubtful; see the notes after them.", "density_g_per_cm3": {"mean": 5.15, "standard_error": 0.026, "cells": 5}, "youngs_modulus_gpa": {"mean": 19.709, "standard_error": 0.572, "cells": 5}, "refractive_index": {"mean": 3.381, "standard_error": 0.018, "cells": 3}, "static_dielectric_constant": {"mean": 27.163, "standard_error": 3.661, "cells": 2}, "tauc_gap_ev": {"mean": 1.161, "standard_error": 0.011, "cells": 3}, "mean_coordination": {"mean": 2.635, "standard_error": 0.028, "cells": 5}, "mean_bond_length_angstrom": {"mean": 2.631, "standard_error": 0.003, "cells": 5}, "formation_energy_ev_per_atom": {"mean": -0.166, "standard_error": 0.003, "cells": 5}, "reuss_lower_bound_on_youngs_modulus_gpa": 17.444, "neighbours": {"Ge": {"Sb": {"number": 0.24, "median_distance_angstrom": 2.716}, "Se": {"number": 3.72, "median_distance_angstrom": 2.385}}, "Sb": {"Ge": {"number": 0.031, "median_distance_angstrom": 2.716}, "Sb": {"number": 0.557, "median_distance_angstrom": 2.931}, "Se": {"number": 2.593, "median_distance_angstrom": 2.643}}, "Se": {"Ge": {"number": 0.333, "median_distance_angstrom": 2.385}, "Sb": {"number": 1.803, "median_distance_angstrom": 2.643}}}, "spectrum": {"note": "Near and below the gap it includes the defect states that so fast a quench leaves.", "photon_energy_ev": [0.2, 0.7, 1.2, 1.7, 2.2, 2.7, 3.2, 3.7, 4.2], "epsilon_2": [0.0, 0.836, 0.911, 3.86, 7.552, 11.255, 12.949, 13.287, 12.792]}, "notes_on_the_results": {"remarks": ["Cell 1 gave no response to a field. The electrons didn't reach self-consistency.", "Cell 2 gave no relaxation. The relaxation stalled.", "Cell 4's response to a field is kept, but is doubtful. Its gap in r²SCAN is under 0.25 eV on the spectrum's finer mesh, and defect levels often inflate such a cell's ε∞, which here is 12.0.", "Where a cell's gap on that mesh is over 0.25 eV, ε∞ is 11.0.", "HSE06's highest filled and lowest empty levels at Γ, which may be a defect's, lie 1.33, 1.33, 0.57 eV apart in the cells. It puts the six levels on each side of the gap 0.37 eV further apart, on average, than r²SCAN does.", "The cells' own indices are 3.346, 3.405, 3.392, and those cells' mean density is 5.118 g/cm³."]}, "run_times": ["melt and quench on a learned NEP in LAMMPS, and an anneal on PET-MAD-S 1.6, 6 runs (98 to 102 atoms): 1,221 to 1,324 s each on 4 vCPUs (AMD EPYC).", "r²SCAN+rVV10 relaxation in VASP, 6 runs (98 to 102 atoms): 590 to 1,713 s each on 16 vCPUs (AMD EPYC, Intel Xeon).", "r²SCAN response to a field in VASP, with no result: 7,030 s on 16 vCPUs (AMD EPYC).", "r²SCAN+rVV10 elastic constants in VASP, 5 runs (98 to 102 atoms): 933 to 1,772 s each on 16 vCPUs (AMD EPYC).", "HSE06 levels in VASP, 3 runs (98 to 102 atoms): 206 to 250 s each on 16 vCPUs (AMD EPYC).", "r²SCAN optical spectrum in VASP, 3 runs (98 to 102 atoms): 346 to 691 s each on 16 vCPUs (AMD EPYC, Intel Xeon).", "r²SCAN response to a field in VASP, 2 runs (98 to 102 atoms): 1,951 to 4,708 s each on 16 vCPUs (AMD EPYC, Intel Xeon).", "r²SCAN+rVV10 force constants in VASP, 2 runs (98 to 102 atoms): 429 to 544 s each on 16 vCPUs (AMD EPYC, Intel Xeon)."]}